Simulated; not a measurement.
{"material": "amorphous Hf₇₃Sr₁₈La₉ oxide", "family": "amorphous high-κ oxides", "design": {"base": "Hf", "second": "La", "second_percent": 9, "third": "Sr", "third_percent": 18, "fourth": null, "fourth_percent": 0, "nitrogen": 0}, "nominal_atomic_percent": {"Hf": 26.31, "La": 3.24, "O": 63.96, "Sr": 6.49}, "method": "One cell of this glass, which learned potentials quenched from the melt and DFT then relaxed. One cell's values scatter about the glass's. Springs kept the hot anions from pairing. So fast a quench leaves more disorder than a real glass has, and the composition may really crystallise or unmix. VASP then calculated the cells in r²SCAN+rVV10 at one k-point, without spin. A cell counts as relaxed if no force is over 0.15 eV/Å. A learned potential proposes how the ions follow a strain or a field, and directions in which it slides are pinned. That can leave one cell's modulus a fifth too high. The moduli are Voigt's averages, an upper bound. Neighbours are counted within 1.32 times the cation's usual distance to its three nearest anions, and their means are over the cations. The mean bond length averages each kind of bond's median. The formation energy is from the elements' crystals and molecules, whose runs had their own cutoff and k-meshes, with no correction. The electrons' responses are plain r²SCAN's. The spectrum is of independent electrons on a finer mesh, with the empty bands raised by HSE06's shift. Tauc's line is fitted where α is 30,000 to 200,000 per cm, and no gap is given where it ends well below the cells' lowest transitions. The index is at 633 nm, from ε∞ in a finite field, with that spectrum's dispersion.", "check_against_measurements": {"summary": "Against measurements on dense films and bulk glasses of oxides and oxynitrides, this method's mean error, and its root-mean-square error in a change, were: density 1% low and 5% (45 cases); Young's modulus 18% low and 21% (29 cases); index 1% high and 3% (34 cases); dielectric constant κ 3% low and 37% (76 cases); Tauc gap 13% low and 23% (31 cases, and 1 with no value). Over amorphous materials of all sorts, they were 1% high and 2% for 50 bond lengths, and 1% high and 13% for 53 coordination numbers. No formation energy or thermal conductivity was compared.", "properties": {"density": {"bar": "met", "least_change_taken_as_resolved": "12%"}, "Young's modulus": {"bar": "missed, with an error in a change of 21% (23% among films), against a bar of 11% and 64% for predicting no change", "least_change_taken_as_resolved": "26%"}, "refractive index": {"bar": "missed, with an error in a change of 4.1% among films, against a bar of 3.5% and 19% for predicting no change", "least_change_taken_as_resolved": "7%"}, "dielectric constant κ": {"bar": "missed, with an error in a change of 37% (45% among films), against a bar of 15% and 90% for predicting no change", "least_change_taken_as_resolved": "57%"}, "Tauc gap": {"bar": "missed, with an error in a change of 23%, against a bar of 9% and 39% for predicting no change", "least_change_taken_as_resolved": "26%"}, "mean bond length": {"bar": "missed, with an error in a change of 2.7% among films, against a bar of 2% and 22% for predicting no change", "least_change_taken_as_resolved": "4%"}, "mean coordination number": {"bar": "missed, with an error in a change of 13% (15% among films), against a bar of 10% and 69% for predicting no change", "least_change_taken_as_resolved": "17%"}}}, "atoms_in_the_cell": {"Hf": 26, "La": 4, "O": 64, "Sr": 6}, "density_g_per_cm3": 8.299, "youngs_modulus_gpa": 113.505, "mean_coordination": 6.444, "mean_bond_length_angstrom": 2.229, "formation_energy_ev_per_atom": -3.679, "bulk_modulus_gpa": 96.533, "shear_modulus_gpa": 43.521, "failures": [], "structure_from_the_learned_potential": {"cubic_cell_side_angstrom": 11.086, "positions_angstrom": {"Hf": [[3.184, 0.4, 5.151], [8.052, 9.142, 10.939], [2.479, 5.843, 4.192], [7.056, 0.531, 5.816], [0.042, 9.164, 0.044], [10.431, 6.26, 4.785], [6.562, 2.87, 1.154], [1.005, 3.695, 9.762], [9.063, 1.405, 3.563], [2.921, 8.063, 6.51], [5.098, 3.421, 4.833], [1.181, 10.812, 8.236], [3.269, 8.604, 2.782], [3.132, 7.326, 10.216], [5.669, 10.864, 2.645], [5.58, 5.85, 7.784], [10.175, 1.722, 0.494], [4.196, 4.153, 10.297], [3.216, 2.215, 7.803], [8.35, 8.617, 7.827], [7.985, 4.921, 3.146], [9.458, 1.401, 8.534], [5.854, 6.361, 1.11], [6.39, 2.568, 8.278], [0.97, 11.038, 2.737], [8.499, 4.139, 6.254]], "La": [[0.248, 6.834, 8.12], [1.844, 3.098, 2.255], [8.568, 8.783, 3.05], [3.238, 0.191, 11.025]], "O": [[8.799, 2.376, 10.187], [10.246, 10.75, 7.901], [9.774, 7.873, 6.661], [3.737, 9.9, 6.256], [0.783, 4.744, 3.996], [1.25, 10.295, 10.097], [2.031, 6.856, 2.626], [7.567, 4.75, 1.097], [3.535, 2.522, 5.786], [1.136, 7.559, 10.533], [0.184, 1.765, 9.563], [10.355, 8.082, 4.1], [5.133, 0.808, 4.527], [4.621, 3.871, 8.222], [7.427, 0.06, 3.752], [3.046, 0.411, 8.692], [3.834, 9.107, 10.058], [4.98, 4.445, 1.018], [2.96, 2.59, 10.064], [2.638, 6.966, 8.28], [2.028, 9.937, 4.195], [7.045, 9.946, 1.369], [7.273, 6.975, 7.961], [3.606, 4.269, 3.668], [1.704, 3.597, 7.868], [1.281, 9.344, 1.633], [10.265, 5.139, 6.482], [6.733, 6.565, 2.881], [10.142, 10.664, 3.317], [10.744, 5.142, 9.6], [9.668, 2.83, 7.258], [4.147, 7.435, 1.169], [7.277, 4.417, 7.952], [0.202, 3.505, 0.61], [9.753, 10.794, 0.085], [5.097, 1.284, 7.533], [7.58, 0.997, 7.897], [8.95, 3.371, 4.353], [2.414, 5.081, 10.676], [10.783, 1.884, 2.643], [8.993, 0.847, 5.525], [9.591, 8.295, 9.516], [1.325, 9.094, 7.297], [1.379, 6.719, 5.742], [4.926, 6.05, 9.795], [9.698, 5.805, 2.873], [7.309, 9.708, 9.241], [5.357, 5.143, 5.836], [8.34, 1.957, 1.69], [1.713, 0.939, 6.597], [5.247, 9.027, 3.332], [7.205, 9.655, 6.358], [6.774, 2.715, 6.004], [3.62, 7.501, 4.612], [5.295, 1.351, 1.387], [9.583, 8.263, 1.103], [4.82, 7.571, 7.137], [5.983, 2.884, 10.24], [1.343, 1.038, 1.053], [6.39, 3.445, 3.211], [3.63, 10.526, 2.149], [2.006, 1.42, 3.788], [8.222, 5.83, 5.035], [7.137, 7.345, 11.077]], "Sr": [[10.749, 9.873, 5.607], [0.573, 3.027, 5.798], [8.39, 5.399, 9.95], [0.234, 6.039, 1.15], [6.06, 7.557, 5.054], [5.143, 9.966, 8.238]]}}, "structure_relaxed_by_dft": {"cubic_cell_side_angstrom": 11.051, "positions_angstrom": {"Hf": [[3.176, 0.409, 5.147], [8.045, 9.146, 10.908], [2.491, 5.811, 4.196], [7.027, 0.534, 5.793], [0.053, 9.1, 0.057], [10.407, 6.264, 4.79], [6.548, 2.862, 1.129], [1.001, 3.663, 9.725], [9.038, 1.404, 3.56], [2.916, 8.058, 6.489], [5.085, 3.392, 4.801], [1.125, 10.82, 8.251], [3.242, 8.569, 2.783], [3.143, 7.295, 10.2], [5.639, 10.843, 2.635], [5.555, 5.851, 7.762], [10.144, 1.691, 0.517], [4.185, 4.131, 10.269], [3.191, 2.217, 7.772], [8.373, 8.623, 7.797], [7.969, 4.913, 3.131], [9.393, 1.366, 8.512], [5.837, 6.336, 1.09], [6.354, 2.577, 8.223], [0.976, 10.996, 2.73], [8.459, 4.149, 6.242]], "La": [[0.28, 6.794, 8.097], [1.847, 3.092, 2.256], [8.526, 8.747, 3.046], [3.225, 0.186, 10.991]], "O": [[8.778, 2.344, 10.165], [10.142, 10.64, 7.892], [9.764, 7.825, 6.609], [3.769, 9.879, 6.216], [0.8, 4.715, 3.999], [1.257, 10.235, 10.081], [2.02, 6.807, 2.622], [7.546, 4.748, 1.077], [3.506, 2.522, 5.766], [1.151, 7.519, 10.492], [0.208, 1.697, 9.454], [10.326, 8.076, 4.078], [5.121, 0.862, 4.507], [4.583, 3.867, 8.198], [7.39, 0.088, 3.741], [3.02, 0.41, 8.657], [3.842, 9.085, 10.036], [4.964, 4.412, 1.03], [2.928, 2.577, 10.046], [2.666, 6.929, 8.252], [2.011, 9.888, 4.209], [7.022, 9.945, 1.363], [7.253, 6.989, 7.917], [3.602, 4.235, 3.639], [1.679, 3.607, 7.83], [1.298, 9.284, 1.641], [10.237, 5.118, 6.476], [6.71, 6.554, 2.864], [10.105, 10.632, 3.296], [10.717, 5.124, 9.594], [9.591, 2.814, 7.254], [4.123, 7.405, 1.165], [7.238, 4.434, 7.937], [0.191, 3.461, 0.594], [9.718, 10.734, 0.069], [5.054, 1.279, 7.479], [7.517, 0.987, 7.87], [8.923, 3.369, 4.35], [2.401, 5.065, 10.635], [10.769, 1.883, 2.661], [8.982, 0.844, 5.519], [9.579, 8.233, 9.489], [1.341, 9.089, 7.31], [1.369, 6.718, 5.722], [4.939, 6.027, 9.802], [9.691, 5.784, 2.878], [7.325, 9.716, 9.201], [5.331, 5.119, 5.821], [8.331, 1.951, 1.684], [1.684, 0.929, 6.569], [5.226, 9.004, 3.315], [7.198, 9.63, 6.328], [6.749, 2.719, 5.997], [3.614, 7.475, 4.597], [5.266, 1.345, 1.354], [9.551, 8.22, 1.102], [4.813, 7.574, 7.116], [5.958, 2.871, 10.193], [1.292, 1.005, 1.026], [6.392, 3.424, 3.193], [3.587, 10.518, 2.181], [2.011, 1.411, 3.765], [8.185, 5.826, 5.019], [7.113, 7.354, 11.046]], "Sr": [[10.747, 9.842, 5.585], [0.524, 3.002, 5.773], [8.376, 5.475, 9.897], [0.222, 5.993, 1.127], [6.056, 7.541, 5.047], [5.147, 9.939, 8.212]]}}, "run_times": ["melt and quench on the learned potential PET-MAD-S 1.6 (with VASP's single points, to correct its pressure), 6 runs (100 to 102 atoms): 7,534 to 17,167 s each on 4 vCPUs (AMD EPYC, Intel Xeon).", "r²SCAN+rVV10 relaxation in VASP, 6 runs (100 to 102 atoms): 457 to 2,252 s each on 16 vCPUs (AMD EPYC).", "r²SCAN response to a field in VASP, 4 runs (100 to 102 atoms): 1,398 to 3,715 s each on 16 vCPUs (AMD EPYC, Intel Xeon).", "r²SCAN+rVV10 force constants in VASP, 4 runs (100 to 102 atoms): 951 to 1,701 s each on 16 vCPUs (AMD EPYC).", "r²SCAN+rVV10 elastic constants in VASP, 6 runs (100 to 102 atoms): 1,255 to 2,387 s each on 16 vCPUs (AMD EPYC, Intel Xeon).", "HSE06 levels in VASP, 4 runs (100 to 102 atoms): 287 to 465 s each on 16 vCPUs (AMD EPYC, Intel Xeon).", "r²SCAN optical spectrum in VASP, 4 runs (100 to 102 atoms): 614 to 1,346 s each on 16 vCPUs (AMD EPYC, Intel Xeon)."]}